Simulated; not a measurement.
{"formula": "CuInHfTe3", "space_group": "Cmcm", "property": "lattice thermal conductivity", "of": {"temperature_K": 300}, "method": {"name": "harmonic phonons by finite displacements in r²SCAN+rVV10", "program": "Our DFT code for the forces and phonopy 4.13 for the interpolation, with our own scripts for the force constants and sums", "known_error": "In our tests of r²SCAN, 11 of 136 crystals with a measured structure had an imaginary mode, and in 7 crystals whose lowest mode was at 20i to 73i cm⁻¹, VASP's lay within 9 cm⁻¹ of it."}, "notes": ["Wavevectors q are in the reciprocal axes of the conventional cell. After ≡ comes the shortest equivalent one.", "The values leave out spin–orbit coupling.", "The remaining notes are on the crystal's structure and ground state.", "r²SCAN+rVV10 puts Cu's and Ag's filled d levels too high, so such a compound's gap is typically 0.6 to 1.1 eV too narrow, and can close.", "With spin–orbit coupling a gap in r²SCAN+rVV10 is usually too narrow, so it needn't be nearer the real one than the gap without."], "caution": "Some of these results are doubtful; see the notes after them.", "values": {"conductivity_W_per_m_K": null}, "structure": {"cell": {"a": 4.05, "b": 14.933, "c": 10.677}, "sites": [["Cu", "4c", 0, 0.466, 0.25], ["In", "4c", 0, 0.7536, 0.25], ["Hf", "4a", 0, 0, 0], ["Te", "4c", 0, 0.0749, 0.25], ["Te", "8f", 0, 0.3656, 0.0531]], "relaxed_in": "r²SCAN+rVV10", "starting_structure": "a calculated one from the Open Quantum Materials Database"}, "ground_state": {"method": "r²SCAN+rVV10", "program": "our DFT code", "energy_above_hull_meV_per_atom": 70, "magnetic_order": "none"}, "notes_on_the_results": {"notes": ["No conductivity was calculated, since the Boltzmann equation needs every phonon to be real.", "With so small a gap the electrons are smeared by 0.15 eV, as a metal's are, which can put some of them across it.", "There are imaginary modes at 1 of the 6 wavevectors that were calculated. The lowest calculated mode is 13i cm⁻¹ at the zone-boundary point q = (1, 0, 0) ≡ (0, 1, 0). It has 47% of its kinetic energy on Hf, 32% on Te and 21% on In, and moves the atoms mostly along c. Hf moves furthest. So the crystal would probably distort at 0 K, unless zero-point motion prevents it. Heat can make such a structure stable, which harmonic phonons can't show."]}, "run_times": {"this_property": ["Our DFT code, r²SCAN+rVV10 single point, 72 runs: from 22 s (12 atoms, 192 k-points) to 6.7 min (24 atoms, 256 k-points) on 16 vCPUs (Intel Xeon), summing to 2.4 h.", "phonopy, phonon spectrum and thermal properties from given force constants (12 atoms): 2 s on 4 vCPUs (AMD EPYC).", "phonopy, phonon density of states from given force constants (12 atoms): 2 s on 4 vCPUs (AMD EPYC).", "Together these used 39 vCPU-hours."]}}